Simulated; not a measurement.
{"formula": "Rb2K3S3", "space_group": "I4/m", "property": "band gap", "method": {"name": "HSE06, without phonons or spin–orbit coupling, but for the values that name the coupling", "program": "dft", "known_error": "In our tests on 150 semiconductors to which it gave 1 to 4 eV, HSE06 missed the measured gap by 0.3 eV on average, and was up to about 1 eV too narrow in ionic ones."}, "notes": ["Coordinates of k are in the reciprocal axes of the conventional cell."], "values": {"band_gap_eV": 2.69, "gap_type": "indirect", "valence_top_at": "zone-boundary point k = (1, 0, 0)", "conduction_bottom_at": "zone-boundary point k = (0.5, 0, 0.5)", "least_direct_gap_eV": 2.79, "least_direct_gap_at": "zone-boundary point k = (0.5, 0, 0.5)", "band_gap_with_spin_orbit_eV": 2.68}, "structure": {"cell": {"a": 12.515, "c": 5.951}, "sites": [["Rb", "8h", 0.086, 0.2152, 0], ["K", "4d", 0, 0.5, 0.25], ["K", "8h", 0.2765, 0.406, 0], ["S", "4e", 0, 0, 0.3208], ["S", "8h", 0.1558, 0.6507, 0]], "relaxed_in": "r²SCAN+rVV10", "starting_structure": "a calculated one, made by putting other elements into a structure from the Materials Project or the Crystallography Open Database and relaxing it with the learned potential PET-OMat"}, "ground_state": {"method": "r²SCAN+rVV10", "program": "dft", "energy_above_hull_meV_per_atom": 1, "band_gap_eV": 1.84, "magnetic_order": "none"}, "notes_on_the_results": {"notes": ["The gap with spin–orbit coupling is HSE06's, less the 0.01 eV that the coupling takes from the gap in r²SCAN on this structure."]}, "run_times": {"this_property": ["HSE06 single point with band energies (16 atoms, 24 k-points, bands at 1 k-point): 10 s on 16 vCPUs (AMD EPYC).", "r²SCAN single point, 2 runs (16 atoms): 12 s (24 k-points) and 23 s (81 k-points) on 4 vCPUs (Intel Xeon).", "r²SCAN single point with band energies, 2 runs (16 atoms, 24 k-points): 5 s (bands at 39 k-points) and 9 s (bands at 27 k-points) on 16 vCPUs.", "r²SCAN+SOC single point with band energies (16 atoms, 24 k-points, with a search for the band edges over many further k-points): 33 s on 16 vCPUs (Intel Xeon).", "Together these used 18 vCPU-minutes.", "Of these, the runs added for a study of the band edges with spin–orbit coupling (methods run: r²SCAN, r²SCAN+SOC) used 15 vCPU-minutes.", "A calculation may also rest on runs that weren't added for it."]}}